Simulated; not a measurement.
{"formula": "In2AlMoO6", "space_group": "R3", "property": "Bader charges", "method": {"name": "r²SCAN+U (U = 2.7 eV on Mo), with Bader's analysis of the density", "program": "our DFT code", "known_error": "In our tests on over 100 crystals, our DFT code's and VASP's mean charges of an element differed by 0.01 e in the median, and by about 0.3 e at most, in perchlorates, where our DFT code's match a calculation with all the electrons."}, "notes": ["A Bader charge is not an oxidation state: in a salt it's usually smaller, and in an alloy it also counts how the atoms share the space.", "Our own script averages the atoms' charges, and gives any maximum of the density on a bond between two like atoms of a non-metal or metalloid to those atoms.", "The remaining notes are on the crystal's structure and ground state.", "In r²SCAN+U, our DFT code puts Mo₂O₃, of which our lists have no measured sample, 0.2 eV per Mo below a mixture of Mo and MoO₂, with the metal at its fitted energy. VASP, whose U acts on other orbitals, puts it 0.1 eV above. So the energy of a reaction in which trivalent Mo changes its valence is unsure by a few tenths of an eV per Mo, which can bear on the energy above the hull.", "The gap in r²SCAN+U may be too narrow, but a U on Mo or W can also open a gap in a crystal that is really a metal.", "r²SCAN+U can choose the wrong magnetic order, or give one to a crystal that really has none."], "structure": {"cell": {"a": 5.308, "c": 13.938}, "sites": [["In", "3a", 0, 0, 0], ["In", "3a", 0, 0, 0.4982], ["Al", "3a", 0, 0, 0.7118], ["Mo", "3a", 0, 0, 0.2131], ["O", "9b", 0.0024, 0.3778, 0.4466], ["O", "9b", 0.061, 0.6882, 0.2873]], "relaxed_in": "r²SCAN+U (U = 2.7 eV on Mo)", "starting_structure": "a calculated one from the Alexandria database"}, "values": {"mean_charges_e": {"In": 1.95, "Al": 2.59, "Mo": 1.94, "O": -1.4}, "mean_basin_volumes_Å3": {"In": 11.9, "Al": 3.3, "Mo": 12.3, "O": 12.3}}, "ground_state": {"method": "r²SCAN+U", "program": "our DFT code", "energy_above_hull_meV_per_atom": 61, "magnetic_order": "antiferromagnetic"}, "run_times": {"this_property": ["Our DFT code, r²SCAN+U single point with Bader charges (20 atoms, 256 k-points, spin-polarised): 54 s on 16 vCPUs (AMD EPYC)."]}}